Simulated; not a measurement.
{"material": "amorphous B₀.₆Al₀.₄O₀.₉₁N₀.₃₉ on 4H-SiC", "family": "amorphous insulators on GaN and silicon carbide", "design": {"channel": "4H-SiC", "host": "B", "guest": "Al", "share": 0.4, "nitrogen": 0.3}, "what": "one cell of amorphous B₀.₆Al₀.₄O₀.₉₁N₀.₃₉", "formula": "Al24B36N24O54", "method": "Quenched from the melt with the learned potential PET-MAD, which also gave the vibrations, and relaxed with its cell in r²SCAN (our DFT code). The gap with vibrations is from one snapshot, so its difference from the gap at rest is noisy. A gap is at Γ. It passes over one filled level for every 20 anions, and up to as many empty ones that are spread over fewer than ten atoms. The optical permittivity is from r²SCAN in VASP.", "check_against_measurements": {"summary": "Barriers for holes were compared with 18 photoemission values from three groups, mostly of simple oxides on GaN. A change of insulator within one group's values was 0.63 eV off, against 1.03 eV for predicting no change, but among the metal oxides alone it was hardly better than predicting no change. Barriers for electrons failed the same check (1.6 eV off, no better than no change), and oxynitrides, the interface's own dipole and the other properties are unchecked.", "properties": {"barrier for holes": {"bar": "missed, with an error in a change of 0.63 eV, where 0.5 was allowed and predicting no change gives 1.03", "least_change_taken_as_resolved": "0.65 eV"}}, "failed": {"barrier for electrons": "an error in a change of 1.63 eV, against a bar of 0.50 and 1.60 for predicting no change"}}, "known_limit": "Against 12 measured cases on GaN and SiC, ten of this method's conduction edges were within about 0.8 eV, as often high as low. MgO's was about 3 eV too low, and that of an oxide of Al and Ti 1.5 eV too high. So a change in the barrier for electrons between insulators was no better than predicting none.", "caveats": ["By our own rule, a cell is partly crystallised if its cations' strongest Bragg peak is over half a perfect crystal's. Glassy ones have 0.15 to 0.4 of it, and some lie between.", "The hybrid's gaps of these glasses can miss those of real films by about 2 eV either way. Silica's is 9.9 eV against a measured 8.9 (Afanas'ev and Stesmans, 2000), and MgO's barriers on GaN are 2.3 eV for holes and 0.1 for electrons, against a measured 1.2 and 2.8 (Supardan and colleagues, 2019)."], "quench_ps": 13.8, "partly_crystallised": false, "density_g_cm3": 2.222, "optical_permittivity_zz": 2.706, "gap_ev": {"r2scan": 4.131, "hse06": 5.075, "dielectric_dependent_pbe0": 6.863, "dielectric_dependent_pbe0_with_vibrations": 6.463}, "cations": {"Al": {"anions_around": 4.208, "median_bond_angstrom": 1.822}, "B": {"anions_around": 2.889, "median_bond_angstrom": 1.404}}, "largest_force_left_ev_angstrom": 0.035, "structure_from_learned_potential": {"lattice_angstrom": [[11.91, 0.0, 0.0], [0.0, 11.91, 0.0], [0.0, 0.0, 11.91]], "sites_fractional": [["O", 0.7871, 0.2768, 0.398], ["B", 0.3157, 0.8719, 0.3184], ["O", 0.9747, 0.331, 0.3905], ["B", 0.6554, 0.0056, 0.2903], ["O", 0.4161, 0.6711, 0.5537], ["O", 0.0033, 0.5023, 0.2095], ["O", 0.6705, 0.3918, 0.218], ["O", 0.1708, 0.4923, 0.3248], ["O", 0.8709, 0.0419, 0.5084], ["N", 0.553, 0.9417, 0.2532], ["B", 0.4849, 0.3529, 0.951], ["O", 0.8771, 0.6498, 0.1527], ["B", 0.9128, 0.5746, 0.2296], ["Al", 0.5638, 0.0189, 0.1137], ["Al", 0.45, 0.4732, 0.8102], ["B", 0.0201, 0.6364, 0.8883], ["N", 0.5491, 0.5849, 0.1159], ["Al", 0.8271, 0.1311, 0.1721], ["N", 0.1313, 0.2925, 0.1952], ["B", 0.0926, 0.0584, 0.8882], ["O", 0.4746, 0.248, 0.6192], ["B", 0.1643, 0.7919, 0.1484], ["B", 0.1341, 0.1785, 0.2331], ["O", 0.5949, 0.0855, 0.9906], ["B", 0.7794, 0.8062, 0.9501], ["B", 0.8918, 0.2603, 0.3584], ["B", 0.3484, 0.9069, 0.1133], ["N", 0.89, 0.4101, 0.8648], ["B", 0.5085, 0.9905, 0.4691], ["O", 0.1177, 0.0826, 0.1637], ["B", 0.2983, 0.4883, 0.0058], ["Al", 0.0375, 0.9835, 0.0866], ["O", 0.0042, 0.7424, 0.3398], ["O", 0.6995, 0.0575, 0.1929], ["O", 0.4393, 0.0531, 0.3891], ["N", 0.2307, 0.4455, 0.0937], ["B", 0.7198, 0.7172, 0.5855], ["N", 0.9299, 0.6005, 0.9573], ["B", 0.8535, 0.4965, 0.9369], ["B", 0.8574, 0.3109, 0.836], ["N", 0.4148, 0.7711, 0.904], ["N", 0.7974, 0.7109, 0.4937], ["B", 0.4444, 0.0198, 0.2685], ["O", 0.6968, 0.0217, 0.3911], ["O", 0.1626, 0.6813, 0.1541], ["O", 0.4718, 0.1152, 0.1918], ["N", 0.9932, 0.9506, 0.3535], ["O", 0.9086, 0.1768, 0.2804], ["O", 0.7226, 0.7804, 0.678], ["O", 0.3576, 0.4704, 0.3916], ["Al", 0.7247, 0.1393, 0.7431], ["B", 0.6319, 0.5265, 0.5439], ["N", 0.2012, 0.9709, 0.604], ["O", 0.2184, 0.6861, 0.7069], ["B", 0.1373, 0.6728, 0.7793], ["Al", 0.9006, 0.163, 0.9654], ["Al", 0.3065, 0.6045, 0.6216], ["O", 0.2792, 0.5888, 0.9601], ["Al", 0.7225, 0.6338, 0.3861], ["Al", 0.1497, 0.5421, 0.1789], ["B", 0.2204, 0.3267, 0.1219], ["O", 0.0942, 0.8795, 0.7526], ["O", 0.3583, 0.269, 0.405], ["O", 0.905, 0.0527, 0.0722], ["B", 0.1523, 0.9681, 0.708], ["O", 0.3012, 0.251, 0.0886], ["N", 0.2313, 0.9124, 0.3939], ["N", 0.7441, 0.4876, 0.9948], ["Al", 0.0644, 0.3834, 0.2965], ["Al", 0.5377, 0.441, 0.1661], ["O", 0.3636, 0.5049, 0.7058], ["N", 0.6171, 0.6449, 0.5679], ["O", 0.2621, 0.8302, 0.0781], ["Al", 0.5203, 0.8115, 0.3408], ["Al", 0.9315, 0.6682, 0.4436], ["O", 0.527, 0.5956, 0.8666], ["Al", 0.6079, 0.3044, 0.5843], ["Al", 0.274, 0.7302, 0.9543], ["N", 0.5417, 0.3286, 0.0561], ["N", 0.1159, 0.7368, 0.8916], ["O", 0.0434, 0.1515, 0.9255], ["O", 0.5855, 0.1243, 0.7989], ["O", 0.1606, 0.0615, 0.7863], ["O", 0.0533, 0.5927, 0.7874], ["B", 0.8945, 0.6798, 0.0439], ["B", 0.383, 0.3637, 0.3534], ["N", 0.1994, 0.251, 0.71], ["B", 0.5101, 0.6821, 0.6137], ["O", 0.6192, 0.4442, 0.619], ["Al", 0.6795, 0.3614, 0.3631], ["Al", 0.1393, 0.0034, 0.3008], ["N", 0.5133, 0.3371, 0.8381], ["B", 0.2435, 0.1608, 0.7607], ["B", 0.091, 0.8581, 0.867], ["B", 0.4691, 0.8755, 0.9244], ["O", 0.8569, 0.5746, 0.3305], ["Al", 0.433, 0.2472, 0.1427], ["O", 0.3776, 0.7781, 0.3232], ["O", 0.8079, 0.2408, 0.0695], ["Al", 0.4661, 0.2134, 0.7628], ["Al", 0.6834, 0.8886, 0.7647], ["O", 0.3893, 0.4318, 0.9548], ["Al", 0.7084, 0.3531, 0.0642], ["B", 0.5746, 0.0453, 0.8867], ["Al", 0.6372, 0.5983, 0.9807], ["O", 0.7787, 0.892, 0.8779], ["O", 0.4374, 0.9295, 0.0389], ["N", 0.6153, 0.6981, 0.2957], ["O", 0.156, 0.1451, 0.3392], ["O", 0.5754, 0.2877, 0.4376], ["B", 0.0971, 0.5169, 0.5499], ["O", 0.726, 0.0051, 0.6795], ["B", 0.9284, 0.9959, 0.4329], ["O", 0.5248, 0.8807, 0.471], ["B", 0.1548, 0.3354, 0.658], ["N", 0.0857, 0.8698, 0.1932], ["O", 0.4399, 0.3621, 0.2484], ["O", 0.6686, 0.498, 0.4323], ["O", 0.2189, 0.5634, 0.5032], ["O", 0.6922, 0.7315, 0.9626], ["B", 0.4798, 0.7, 0.8279], ["N", 0.1112, 0.4197, 0.604], ["B", 0.252, 0.5091, 0.408], ["O", 0.3475, 0.1353, 0.7962], ["O", 0.5522, 0.0692, 0.5391], ["N", 0.5508, 0.9308, 0.8586], ["Al", 0.4628, 0.1905, 0.4754], ["O", 0.5006, 0.7304, 0.7212], ["O", 0.8753, 0.7899, 0.0175], ["Al", 0.7167, 0.0635, 0.5362], ["B", 0.582, 0.6464, 0.203], ["O", 0.7128, 0.2049, 0.6109], ["N", 0.3415, 0.9531, 0.2236], ["B", 0.0186, 0.8442, 0.2979], ["B", 0.2187, 0.9343, 0.5042], ["N", 0.0836, 0.9502, 0.9424], ["N", 0.8291, 0.1998, 0.8329], ["O", 0.0165, 0.5866, 0.5221]]}, "structure_after_r2scan": {"lattice_angstrom": [[11.682, -0.051, 0.038], [-0.051, 12.029, -0.147], [0.038, -0.147, 11.901]], "sites_fractional": [["O", 0.7836, 0.2703, 0.3923], ["B", 0.3105, 0.8715, 0.3153], ["O", 0.9713, 0.3389, 0.3888], ["B", 0.6562, 0.0044, 0.2924], ["O", 0.4177, 0.6612, 0.5501], ["O", 0.9982, 0.5015, 0.2027], ["O", 0.672, 0.3931, 0.2187], ["O", 0.167, 0.4969, 0.3204], ["O", 0.8745, 0.0477, 0.5121], ["N", 0.552, 0.9421, 0.2536], ["B", 0.4891, 0.3531, 0.9492], ["O", 0.8761, 0.6541, 0.1537], ["B", 0.9092, 0.5763, 0.2269], ["Al", 0.565, 0.018, 0.1151], ["Al", 0.4534, 0.4716, 0.8087], ["B", 0.0192, 0.6403, 0.8846], ["N", 0.5494, 0.582, 0.1188], ["Al", 0.8289, 0.133, 0.1755], ["N", 0.1319, 0.2912, 0.194], ["B", 0.0926, 0.0586, 0.8897], ["O", 0.4712, 0.2479, 0.6209], ["B", 0.1613, 0.7902, 0.1449], ["B", 0.1344, 0.1787, 0.2325], ["O", 0.5963, 0.0834, 0.9924], ["B", 0.7843, 0.8068, 0.9526], ["B", 0.8932, 0.2606, 0.3573], ["B", 0.3465, 0.9061, 0.112], ["N", 0.9038, 0.4092, 0.8701], ["B", 0.5042, 0.9931, 0.4694], ["O", 0.1182, 0.0809, 0.1631], ["B", 0.2976, 0.4862, 0.0029], ["Al", 0.0355, 0.9814, 0.0859], ["O", 0.0094, 0.7451, 0.3409], ["O", 0.6991, 0.0604, 0.1973], ["O", 0.436, 0.0554, 0.3894], ["N", 0.2292, 0.4433, 0.0907], ["B", 0.7252, 0.7197, 0.587], ["N", 0.9318, 0.6033, 0.9579], ["B", 0.8591, 0.4956, 0.9393], ["B", 0.8646, 0.3115, 0.8417], ["N", 0.419, 0.7674, 0.9064], ["N", 0.8026, 0.7179, 0.4945], ["B", 0.4412, 0.0203, 0.2684], ["O", 0.7004, 0.0162, 0.3932], ["O", 0.16, 0.6807, 0.1498], ["O", 0.4698, 0.1142, 0.192], ["N", 0.9898, 0.9521, 0.3504], ["O", 0.9175, 0.1759, 0.2815], ["O", 0.7248, 0.7815, 0.6816], ["O", 0.3559, 0.4692, 0.3862], ["Al", 0.7247, 0.1425, 0.7461], ["B", 0.6358, 0.5248, 0.5459], ["N", 0.203, 0.9755, 0.6032], ["O", 0.2227, 0.685, 0.7053], ["B", 0.1372, 0.6752, 0.7752], ["Al", 0.9005, 0.162, 0.9694], ["Al", 0.3069, 0.5966, 0.6215], ["O", 0.2762, 0.5852, 0.958], ["Al", 0.7193, 0.6358, 0.3936], ["Al", 0.1472, 0.5433, 0.1737], ["B", 0.2205, 0.3255, 0.1183], ["O", 0.0991, 0.8781, 0.751], ["O", 0.3548, 0.2709, 0.4067], ["O", 0.9021, 0.0516, 0.0725], ["B", 0.1532, 0.9693, 0.7076], ["O", 0.302, 0.2508, 0.0812], ["N", 0.2264, 0.9122, 0.3921], ["N", 0.7473, 0.4863, 0.996], ["Al", 0.0602, 0.3866, 0.2901], ["Al", 0.5368, 0.439, 0.1667], ["O", 0.3643, 0.5012, 0.7062], ["N", 0.6226, 0.643, 0.5673], ["O", 0.2612, 0.8278, 0.0753], ["Al", 0.5167, 0.8129, 0.3399], ["Al", 0.9355, 0.6696, 0.4414], ["O", 0.5319, 0.594, 0.8662], ["Al", 0.6077, 0.3052, 0.5873], ["Al", 0.2748, 0.7253, 0.9532], ["N", 0.5441, 0.3272, 0.0539], ["N", 0.1177, 0.7389, 0.8894], ["O", 0.0456, 0.1515, 0.9313], ["O", 0.5819, 0.1236, 0.8023], ["O", 0.1562, 0.0634, 0.785], ["O", 0.0478, 0.5993, 0.7804], ["B", 0.897, 0.6823, 0.0456], ["B", 0.381, 0.3615, 0.3519], ["N", 0.1913, 0.2528, 0.7107], ["B", 0.5115, 0.6766, 0.6123], ["O", 0.6198, 0.4452, 0.6208], ["Al", 0.6793, 0.3609, 0.363], ["Al", 0.14, 0.0064, 0.2994], ["N", 0.5201, 0.3383, 0.8359], ["B", 0.2372, 0.1661, 0.7619], ["B", 0.0945, 0.8592, 0.8652], ["B", 0.4716, 0.8733, 0.9251], ["O", 0.8553, 0.5779, 0.3291], ["Al", 0.4341, 0.2434, 0.1385], ["O", 0.3726, 0.7782, 0.3157], ["O", 0.8114, 0.2419, 0.0751], ["Al", 0.4647, 0.2145, 0.7639], ["Al", 0.6888, 0.8917, 0.7666], ["O", 0.3928, 0.4325, 0.9527], ["Al", 0.7124, 0.3537, 0.0651], ["B", 0.5728, 0.0445, 0.8879], ["Al", 0.6408, 0.5981, 0.9834], ["O", 0.7833, 0.8914, 0.8816], ["O", 0.4378, 0.929, 0.0387], ["N", 0.6134, 0.6983, 0.3004], ["O", 0.1588, 0.1473, 0.338], ["O", 0.5742, 0.2889, 0.4402], ["B", 0.091, 0.512, 0.5511], ["O", 0.728, 0.0079, 0.6819], ["B", 0.9284, 0.9982, 0.4339], ["O", 0.5158, 0.8838, 0.4704], ["B", 0.1461, 0.3355, 0.659], ["N", 0.0824, 0.8687, 0.1899], ["O", 0.4401, 0.3563, 0.2475], ["O", 0.6726, 0.4961, 0.4341], ["O", 0.216, 0.5532, 0.5056], ["O", 0.6962, 0.731, 0.9659], ["B", 0.4836, 0.696, 0.8281], ["N", 0.0978, 0.4178, 0.6079], ["B", 0.2489, 0.5079, 0.4047], ["O", 0.3419, 0.1435, 0.8019], ["O", 0.5517, 0.0715, 0.5386], ["N", 0.552, 0.9301, 0.8577], ["Al", 0.458, 0.193, 0.4762], ["O", 0.4983, 0.7233, 0.7205], ["O", 0.8819, 0.7922, 0.0199], ["Al", 0.7175, 0.0649, 0.5383], ["B", 0.5815, 0.6445, 0.2071], ["O", 0.7126, 0.2062, 0.615], ["N", 0.3372, 0.9531, 0.2227], ["B", 0.0176, 0.8451, 0.2968], ["B", 0.2162, 0.9338, 0.5034], ["N", 0.0853, 0.9514, 0.9411], ["N", 0.83, 0.2026, 0.8388], ["O", 0.0128, 0.5828, 0.5197]]}, "run_times": ["r²SCAN and HSE06 on the channel's crystal in our DFT code (8 atoms): 8 s on 16 vCPUs (Intel Xeon).", "melt, quench and vibrations of the glass with PET-MAD, 6 runs (138 atoms): 3,059 to 3,346 s each on 4 vCPUs (AMD EPYC).", "r²SCAN relaxation of the glass in our DFT code, 6 runs (138 atoms): 122 to 780 s each on 16 vCPUs (AMD EPYC, Intel Xeon).", "levels of the glass in our DFT code, once with HSE06 and twice with dielectric-dependent PBE0, 6 runs (138 atoms): 186 to 564 s each on 16 vCPUs (AMD EPYC, Intel Xeon).", "melt and quench of the insulator on the channel with PET-MAD, 10 runs (305 atoms): 953 to 2,760 s each on 16 vCPUs (AMD EPYC, Intel Xeon).", "r²SCAN relaxation of the stack in our DFT code, 10 runs (401 atoms): 177 to 413 s each on 16 vCPUs (AMD EPYC, Intel Xeon)."]}